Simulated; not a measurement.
{"formula": "VRh2Zn", "space_group": "Fm-3m", "property": "magnetocrystalline anisotropy and orbital moments", "method": {"name": "r²SCAN with spin–orbit coupling, in the projected form, by second variation, summed by tetrahedra", "program": "dft", "known_error": "On 20 ferromagnetic metals in our tests, given their measured structures and orders, it had the measured easy direction for 16 and the anisotropy constant within a factor of two for 10, but another order can reverse its sign. r²SCAN has no unique form for spins that can tilt. On 60 random magnets with small cells, in the DFT code but with smearing, older PAW data and coarser k-meshes, the spin–orbit part in its multicollinear form, which we trust less, differed from the projected form's by a median of 21%, and had the other sign for 6. In the projected form, second variation came within 10% of self-consistent runs for 56 of the 58 of those that had both."}, "notes": ["The anisotropy is for 0 K, and includes the dipolar energy. We haven't tested the orbital moments against measurements.", "The remaining notes are on the crystal's structure and ground state.", "r²SCAN can give a metal moments that are too large, or that the real one lacks, and can choose the wrong order."], "caution": "The crystal's structure or ground state is in some doubt; see the notes after the results.", "structure": {"cell": {"a": 5.988}, "sites": [["V", "4a", 0, 0, 0], ["Rh", "8c", 0.25, 0.25, 0.25], ["Zn", "4b", 0.5, 0.5, 0.5]], "relaxed_in": "r²SCAN", "starting_structure": "a calculated one from the Materials Project"}, "values": {"anisotropy_constant_MJ_per_m3": -0.34, "anisotropy_energy_meV_per_magnetic_atom": -0.23, "easy_plane_at_right_angles_to": "c", "direction_is_clear_of_the_k_point_error": true, "spin_magnetisation_T": 0.2, "orbital_moments_μB": {"spins along c": {"V": -0.004, "Rh": -0.006}, "spins along a": {"V": 0.004, "Rh": -0.005}}}, "ground_state": {"method": "r²SCAN", "program": "dft", "energy_above_hull_meV_per_atom": 20, "magnetic_order": "ferromagnetic", "kind_of_order_is_decided_in_this_method": false}, "notes_on_the_results": {"notes": ["Spin–orbit coupling is added to the collinear state by second variation. In r²SCAN the spin moments within atomic spheres are V 1.14 and 0.26; Rh 0.11 μB.", "The spins lie in the plane at right angles to c. Along c they cost 0.230 meV per magnetic atom more, so K = −0.344 MJ/m³, to within about 0.018 from the k-points and how they are summed. The order has less symmetry than the crystal, and these directions are for one of its domains.", "In meV per magnetic atom, the energy along a less that along c is made of −0.243 from spin–orbit coupling in second variation with smearing, +0.013 from removing the smearing and +0.000 from the dipolar fields between the atoms (without a sample's shape). Half the change in each element's spin–orbit energy is V +0.050, Rh −0.292, Zn −0.002. That splits what two elements cause together equally between them, and would add up to the first part if second order were exact.", "Orbital moments are means over a site's atoms, projected on orthogonalised (Löwdin) atomic orbitals, in second variation, and positive where parallel to the atom's spin.", "The anisotropy field 2|K|/M would be 4.3 T, but no field, magnetic hardness or energy product is given as a value where μ₀M is under 0.2 T.", "The dipolar part is summed over the spin density of the run without spin–orbit coupling. It leaves out each atom's field on itself, taking an atom to be all the points that lie nearest to it. With touching spheres as the atoms, it would be +0.001 meV per magnetic atom, in place of +0.000.", "In its projected form, r²SCAN sees the spin density only along the direction that is being tested, so a tilt of the spins away from that direction has no exchange field.", "The finest k-mesh has 1,728 points. The directions' energies are summed on it by tetrahedra, which have no smearing but converge more slowly with the k-mesh. The density, the spin and orbital moments and the elements' shares have a Gaussian smearing of 0.1 eV. The PAW data and the cutoff, of 495 eV, are the defaults of the DFT code.", "The remaining notes are on the crystal's structure and ground state.", "The magnetic order is undecided, since no other order was obtained on this structure.", "A distortion to a lower symmetry strains the crystal by up to 0.9% and shifts atoms by up to 0.05 Å, which is averaged out in the structure that is given."]}, "run_times": {"this_property": ["r²SCAN single point (16 atoms, 6×6×6 k-mesh, spin-polarised): 51 s on 8 vCPUs (Intel Xeon).", "NumPy and SciPy, dipolar sum over the spin density: 21 s on 8 vCPUs (Intel Xeon).", "r²SCAN single point with force-theorem magnetic anisotropy, continued from the converged state (16 atoms, 6×6×6 k-mesh, 12×12×12 k-mesh for the non-self-consistent bands, spin-polarised): 3.5 min on 8 vCPUs (Intel Xeon).", "Together these used 37 vCPU-minutes."]}}